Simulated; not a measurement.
{"formula": "WFe5Si4", "space_group": "P4/mmm", "property": "magnetic moments under pressure", "method": {"name": "r²SCAN, from cells of slightly less and more volume with the shape and atoms relaxed, at 0 K", "program": "dft", "known_error": "In our tests of r²SCAN on three strongly magnetic metals, the net moment's fall with pressure was within 12% of the measured one in two of them, but three times too small in YFe₂, and in 29 crystals whose d ln m/d ln V was 1 or more, another meta-GGA found no magnetic order in half, and typically differed by a factor of two in the rest."}, "notes": ["The values leave out spin–orbit coupling.", "The remaining notes are on the crystal's structure and ground state.", "r²SCAN puts the magnetic metals Cr, Fe and Co too low in energy beside many of their compounds, so one that has been made can seem unstable, most of all where that element is among its competing phases.", "r²SCAN can give a metal moments that are too large, or that the real one lacks, and can choose the wrong order."], "values": {"log_moment_slope_with_log_volume": 8.78, "hydrostatic_bulk_modulus_GPa": 245}, "structure": {"cell": {"a": 2.728, "c": 14.43}, "sites": [["W", "1a", 0, 0, 0], ["Fe", "1d", 0.5, 0.5, 0.5], ["Fe", "2h", 0.5, 0.5, 0.1236], ["Fe", "2h", 0.5, 0.5, 0.3127], ["Si", "2g", 0, 0, 0.2143], ["Si", "2g", 0, 0, 0.405]], "relaxed_in": "r²SCAN", "starting_structure": "a calculated one from the Alexandria database"}, "ground_state": {"method": "r²SCAN", "program": "dft", "energy_above_hull_meV_per_atom": 79, "magnetic_order": "antiferromagnetic"}, "notes_on_the_results": {"notes": ["With 2% less and more volume (steps of 0.02 in ln V), and the shape and atoms relaxed, in the same magnetic order, the pressure changes by +5.13 and −4.65 GPa, which is a bulk modulus of 245 GPa. Each 1% of volume changes a by 0.35% and c by 0.29%.", "The integral of the spin density's size, which is 0.23 μB per atom, changes by −19.24% when squeezed and by +15.89% when stretched, so d ln m/d ln V is 8.78."]}, "run_times": {"this_property": ["r²SCAN relaxation in a fixed cell, 5 runs (20 atoms, 400 k-points, spin-polarised): from 30 s (1 step) to 62 s (4 steps) on 16 vCPUs (AMD EPYC), summing to 4.3 min."]}}